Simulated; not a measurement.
{"formula": "Cr3Se4", "space_group": "C2/m", "property": "surface energy and work function", "of": {"face": "(0 0 1)", "terminations": ["Cr, with Se at 0.98 Å beneath it as cut", "Se, with Cr at 0.13 Å beneath it as cut"]}, "method": {"name": "r²SCAN on a slab", "program": "dft", "known_error": "In our r²SCAN tests on four faces of Fe and Ni, work functions were 0.25 to 1.0 eV too low, and Fe's mean surface energy matched measurement; other magnets' are untested."}, "notes": ["The slab was started in the crystal's magnetic order, and no other was tried at the face.", "The surface stress is rough: in our test on one face of a metal, it went from 0.8 to 1.9 N/m with the mesh and the thickness.", "The moments are sizes, for each element's outermost atoms, however deep those lie. Each is within a sphere whose radius is about 0.4 of its atom's shortest bond, so a change in that bond at the face changes the value by that alone.", "The cut breaks 16.3 Cr–Se (2.60 to 2.65 Å) bonds per nm², for the two new faces together.", "The slab's two sides differ, so its energy and stress are their means, and any pair of numbers is in the order of the terminations.", "The slab is bare and stoichiometric. A learned potential (PET-OMat) chose its cut and starting positions, from which r²SCAN relaxed it, with its middle held. A reconstruction may have been missed, and no other thickness was tried.", "The remaining notes are on the crystal's structure and ground state.", "Without a U, r²SCAN can turn an insulating sulfide or selenide with moments into a metal, as r²SCAN did GaV₄S₈ in our tests, though most such metals had no gap in HSE06 either.", "r²SCAN can give a metal moments that are too large, or that the real one lacks, and can choose the wrong order.", "r²SCAN's large moments on Cr made several metals' volumes over 5% too large in our tests."], "values": {"mean_surface_energy_J_per_m2": 0.87, "work_function_eV": [3.9, 5.56], "mean_tensile_surface_stress_averaged_over_directions_N_per_m": 0.9, "outer_atoms_move_out_from_slab_middle_A": [{"Cr": -0.33}, {"Se": 0.02}], "moment_within_spheres_of_topmost_atoms_μB": [{"Cr": 3.4}, {"Cr": 3.03}], "their_moment_within_spheres_in_the_crystal_μB": [{"Cr": 3.12}, {"Cr": 3.39}]}, "structure": {"cell": {"a": 13.379, "b": 3.669, "c": 6.414, "beta": 117.13}, "sites": [["Cr", "2a", 0, 0, 0], ["Cr", "4i", 0.2615, 0, 0.2797], ["Se", "4i", 0.1243, 0, 0.4516], ["Se", "4i", 0.3657, 0, 0.022]], "relaxed_in": "r²SCAN", "starting_structure": "a calculated one from the Materials Project", "slab": {"atoms": 14, "thickness_A": 11.4, "surface_cell": {"a": 3.67, "b": 6.94, "gamma": 74.7}}}, "ground_state": {"method": "r²SCAN", "program": "dft", "energy_above_hull_meV_per_atom": 0, "magnetic_order": "ferromagnetic"}, "notes_on_the_results": {"notes": ["Another cut of this face gives 0.89 J/m², as the mean of its two sides."]}, "run_times": {"this_property": ["The learned potential PET-OMat, first guess at the structure, which DFT may not use (7 atoms): 12 s on 4 vCPUs (AMD EPYC).", "The learned potential PET-OMat, screening and relaxations of candidate slabs, 3 runs (at most 96 atoms): from 27 s (1 face) to 2.3 min (15 faces) on 16 vCPUs, summing to 3.4 min.", "r²SCAN relaxation in a fixed cell, 4 runs (spin-polarised, cell with vacuum): from 30 s (14 atoms, 60 k-points, 4 steps) to 2.3 min (28 atoms, 30 k-points, 5 steps) on 16 vCPUs (AMD EPYC), summing to 4.3 min.", "r²SCAN single point, 8 runs (spin-polarised): from 35 s (14 atoms, 135 k-points, cell with vacuum) to 3.0 min (28 atoms, 64 k-points, cell with vacuum) on 16 vCPUs (AMD EPYC), summing to 10 min.", "Together these used 4.8 vCPU-hours.", "These runs were for 4 cuts of its faces together."]}}